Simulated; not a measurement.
{"formula": "TaS3", "space_group": "P2_1/m", "property": "dielectric response", "method": {"name": "r²SCAN perturbation theory for the field, and r²SCAN+rVV10 finite displacements for the vibrations, at 0 K", "program": "dft"}, "notes": ["The indices and the reflectance, at normal incidence, hold well below the gap and above the vibrations, and the polarisability is by Clausius and Mossotti's relation. A single permittivity is a mean over directions, and the single index and the reflectance follow from the mean electronic permittivity. The principal indices are listed lowest first, and the birefringence is their spread.", "Tensors have x along a and y in the plane of a and b, and a Born tensor is that of the atom at its site's listed position, with a row for each direction of the field. An element's sites are numbered in the structure's order.", "The listed frequencies are harmonic, at Γ and transverse, with each degenerate set given once. Stability away from Γ wasn't calculated.", "The values leave out spin–orbit coupling.", "The remaining notes are on the crystal's structure and ground state.", "A crystal with this formula and space group has been made, but this one began from another, predicted structure, and needn't have the same arrangement of atoms."], "caution": "Some of these results are doubtful; see the notes after them.", "values": {"static_permittivity": 21.4, "electronic_permittivity": 13.4, "ionic_permittivity": 8.05, "refractive_index": 3.66, "principal_refractive_indices": [2.832, 3.762, 4.242], "birefringence": 1.409, "reflectance_below_the_gap": 0.326, "electronic_polarisability_Å3_per_formula_unit": 14.4, "static_permittivity_tensor": [[12.6, 0, 9.3], [0, 23.0, 0], [9.3, 0, 28.6]], "electronic_permittivity_tensor": [[9.77, 0, 3.8], [0, 14.2, 0], [3.8, 0, 16.2]], "born_charges_e": [{"site": "Ta1", "mean": 3.0, "tensor": [[2.15, 0, -0.4], [0, 6.08, 0], [1.27, 0, 0.77]]}, {"site": "Ta2", "mean": 3.89, "tensor": [[2.1, 0, 0.83], [0, 6.98, 0], [0.71, 0, 2.6]]}, {"site": "S1", "mean": -1.12, "tensor": [[-0.71, 0, -0.07], [0, -1.75, 0], [-0.1, 0, -0.9]]}, {"site": "S2", "mean": -1.88, "tensor": [[-0.99, 0, -1.08], [0, -2.54, 0], [-0.96, 0, -2.1]]}, {"site": "S3", "mean": -1.37, "tensor": [[-0.13, 0, -0.46], [0, -1.58, 0], [0.57, 0, -2.39]]}, {"site": "S4", "mean": 0.99, "tensor": [[-0.09, 0, 1.75], [0, -1.55, 0], [0.65, 0, 4.62]]}, {"site": "S5", "mean": -1.69, "tensor": [[-1.64, 0, 0.03], [0, -3.09, 0], [-0.93, 0, -0.33]]}, {"site": "S6", "mean": -1.83, "tensor": [[-0.69, 0, -0.59], [0, -2.55, 0], [-1.21, 0, -2.26]]}], "infrared_active_frequencies_cm-1": [82, 93, 123, 168, 186, 187, 208, 222, 240, 251, 252, 264, 280, 307, 309, 313, 337, 344, 379, 384, 390], "permittivity_that_each_adds": [0.07, 0.64, 1.15, 1.58, 0.26, 0.06, 0.68, 2.16, 0.01, 0.12, 0.06, 0.59, 0.0, 0.27, 0.0, 0.14, 0.05, 0.04, 0.01, 0.1, 0.03], "other_optical_frequencies_cm-1": [65, 82, 93, 114, 123, 147, 169, 198, 203, 225, 236, 248, 264, 272, 284, 291, 308, 313, 328, 348, 364, 369, 386, 397], "highest_polar_longitudinal_frequency_cm-1": 393}, "structure": {"cell": {"a": 9.404, "b": 3.386, "c": 9.869, "beta": 107.43}, "sites": [["Ta", "2e", 0.0529, 0.25, 0.3294], ["Ta", "2e", 0.37, 0.25, 0.8078], ["S", "2e", 0.1157, 0.25, 0.6028], ["S", "2e", 0.4307, 0.25, 0.0896], ["S", "2e", 0.5901, 0.25, 0.3679], ["S", "2e", 0.7387, 0.25, 0.6007], ["S", "2e", 0.7983, 0.25, 0.1297], ["S", "2e", 0.9188, 0.25, 0.8396]], "relaxed_in": "r²SCAN+rVV10", "starting_structure": "a guess, made by putting other elements into another crystal's structure, and relaxing or resizing it with learned potentials"}, "ground_state": {"method": "r²SCAN+rVV10", "program": "dft", "energy_above_hull_meV_per_atom": 8, "magnetic_order": "none"}, "notes_on_the_results": {"notes": ["Light that passes straight through the layers has indices of 3.762 and 4.170, which differ by 0.408. The least direct gap is only 0.39 eV in r²SCAN+rVV10, whose gaps are usually too narrow, so the electronic permittivity and the figures that grow with it may be too large. In our tests r²SCAN's ε∞ was 7% above measurement in GaAs, but 29% in Cu₂O, whose band edge has d states.", "For a field straight across the layers the static permittivity is 9.10. Of the 8.05 that the ions add to the mean permittivity, 2.16 comes from the vibration at 222 cm⁻¹ (kinetic energy 77% S and 23% Ta), 1.58 from that at 168 cm⁻¹ (87% S and 13% Ta) and 1.15 from that at 123 cm⁻¹ (72% Ta and 28% S). The lowest vibration that adds 0.1 or more is at 93 cm⁻¹ (76% Ta and 24% S), and adds 0.64. The polar vibrations' mean frequency, weighted by what each adds and taken over inverse squares, is 165 cm⁻¹.", "The lowest optical vibration's kinetic energy is 69% Ta and 31% S, and the highest one's 91% S.", "With so narrow a gap the electronic permittivity can be far off.", "The structure's symmetry forbids piezoelectricity.", "The remaining notes are on the crystal's structure and ground state.", "The crystal lies 8 meV per atom above another structure of this formula, a measured one (COD 4514335) in space group P2_1/m too but with its atoms arranged differently.", "In r²SCAN+rVV10, a gap as narrow as this crystal's is often half the real one, or less."], "on_the_method": {"known_error": "In our tests against measurements, in r²SCAN, electronic permittivities over 5, in transition metals' compounds, were typically 16% too high (12 crystals), and static ones from 20 to 40 were 16% off (20, mostly measured at room temperature)."}}, "run_times": {"this_property": ["r²SCAN+rVV10 finite-difference Γ-point phonons with their ground state (16 atoms, 140 k-points): 3.2 min on 16 vCPUs (AMD EPYC).", "r²SCAN DFPT permittivity and Born charges with their ground state (16 atoms, 140 k-points, 540-point k-mesh for the density and further k-points of its own for the field's response): 6.9 min on 16 vCPUs (AMD EPYC).", "Together these used 2.7 vCPU-hours."]}}